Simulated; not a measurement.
{"formula": "GeS2", "space_group": "P4_2/nmc", "property": "pair of antisites", "of": {"defect": "Ge and S on each other's sites", "charge": 0}, "method": {"name": "r²SCAN+rVV10 supercell, relaxed in a fixed cell", "program": "dft", "known_error": "It wasn't checked against measurement; in our tests larger cells changed it by up to 0.52 eV, and may change it by more where the two atoms aren't neighbours or leave their sites."}, "notes": ["Two nearby atoms of unlike elements, from among Ge and S, were exchanged in a supercell of 60 atoms that repeats every 11.0 Å, and all atoms were relaxed in the fixed cell.", "Only the neutral defect was calculated, though in a crystal with a gap a charged one may cost less.", "The remaining notes are on the crystal's structure and ground state.", "A real form can lie above another if it is made at high pressure or temperature. DFT can also misrank two forms, as r²SCAN puts rutile above anatase, and hcp Co above bcc.", "The gap in r²SCAN+rVV10 is typically 20 to 30% too narrow, by our tests."], "caution": "The crystal's structure or ground state is in some doubt; see the notes after the results.", "structure": {"origin_choice": 2, "cell": {"a": 3.476, "c": 11.006}, "sites": [["Ge", "2a", 0.75, 0.25, 0.75], ["S", "4d", 0.25, 0.25, 0.1221]], "relaxed_in": "r²SCAN+rVV10", "starting_structure": "a calculated one from the Materials Project"}, "values": {"energy_to_exchange_two_nearby_atoms_eV": 3.44}, "ground_state": {"method": "r²SCAN+rVV10", "program": "dft", "energy_above_hull_meV_per_atom": 26, "magnetic_order": "none"}, "notes_on_the_results": {"notes": ["The pair is Ge–S (2.24 Å), whose exchange takes 3.44 eV.", "The mean distance to the atoms that were nearest to each site goes from 2.24 to 2.44 Å with S on Ge's site (3 S and 1 Ge, which end at 2.07 to 3.04 Å) and from 2.24 to 2.56 Å with Ge on S's site (1 S and 1 Ge). Those atoms are each site's nearest before the swap, and needn't be so afterwards. The distances that shorten by 0.4 Å or more, to under 3.6 Å, are 1 Ge–S from 3.48 to 2.52 Å, 2 Ge–S from 3.64 to 3.12 Å and 1 S–S from 3.64 to 3.22 Å. One Ge atom moves by 0.7 Å.", "The crystal's gap in r²SCAN+rVV10 is 1.51 eV, and the swap leaves 4.0 electrons in it, about 0.4 eV above the valence band.", "A learned potential (PET-OMat) gave DFT its first guess. It also pushed the atoms around this pair to look for other minima, and the lowest that it reached in that way led DFT to the same energy as another starting structure. The relaxation kept any symmetry that the pair has, which may be all that stops its atoms from going back.", "The remaining notes are on the crystal's structure and ground state.", "The crystal lies 26 meV per atom above another structure of this formula, a measured one (COD 1528803) in space group I-42d, whose strongest bonds, judged by their lengths, form a three-dimensional network."]}, "run_times": {"this_property": ["The learned potential PET-OMat, relaxations of a supercell with an antisite pair (60 atoms, 1 defect position): 51 s on 16 vCPUs (AMD EPYC).", "r²SCAN+rVV10 relaxation in a fixed cell, 3 runs (60 atoms, 6 k-points): from 21 s (6 steps) to 37 s (8 steps) on 16 vCPUs (AMD EPYC), summing to 80 s.", "r²SCAN+rVV10 single point, 5 runs (60 atoms): from 14 s to 40 s (both of those: 6 k-points, spin-polarised) on 16 vCPUs, summing to 2.0 min.", "r²SCAN+rVV10 single point, 2 runs (6 atoms): 9 s (60 k-points) and 15 s (180 k-points) on 4 vCPUs (Intel Xeon).", "Together these used 69 vCPU-minutes.", "Its runs, timed or not, include those on the perfect crystal."]}}